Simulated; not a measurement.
{"material": "amorphous Si₃₆Hf₃₄La₃₀ oxide", "family": "amorphous high-κ oxides", "design": {"base": "Hf", "second": "Si", "second_percent": 36, "third": "La", "third_percent": 30, "fourth": null, "fourth_percent": 0, "nitrogen": 0}, "nominal_atomic_percent": {"Hf": 11.93, "La": 10.53, "O": 64.91, "Si": 12.63}, "method": "One cell of this glass, which learned potentials quenched from the melt and DFT then relaxed. One cell's values scatter about the glass's. Springs kept the hot anions from pairing. So fast a quench leaves more disorder than a real glass has, and the composition may really crystallise or unmix. VASP then calculated the cells in r²SCAN+rVV10 at one k-point, without spin. A cell counts as relaxed if no force is over 0.15 eV/Å. A learned potential proposes how the ions follow a strain or a field, and directions in which it slides are pinned. That can leave one cell's modulus a fifth too high. The moduli are Voigt's averages, an upper bound. Neighbours are counted within 1.32 times the cation's usual distance to its three nearest anions, and their means are over the cations. The mean bond length averages each kind of bond's median. The formation energy is from the elements' crystals and molecules, whose runs had their own cutoff and k-meshes, with no correction. The electrons' responses are plain r²SCAN's. The spectrum is of independent electrons on a finer mesh, with the empty bands raised by HSE06's shift. Tauc's line is fitted where α is 30,000 to 200,000 per cm, and no gap is given where it ends well below the cells' lowest transitions. The index is at 633 nm, from ε∞ in a finite field, with that spectrum's dispersion.", "check_against_measurements": {"summary": "Against measurements on dense films and bulk glasses of oxides and oxynitrides, this method's mean error, and its root-mean-square error in a change, were: density 1% low and 5% (45 cases); Young's modulus 18% low and 21% (29 cases); index 1% high and 3% (34 cases); dielectric constant κ 3% low and 37% (76 cases); Tauc gap 13% low and 23% (31 cases, and 1 with no value). Over amorphous materials of all sorts, they were 1% high and 2% for 50 bond lengths, and 1% high and 13% for 53 coordination numbers. No formation energy or thermal conductivity was compared.", "properties": {"density": {"bar": "met", "least_change_taken_as_resolved": "12%"}, "Young's modulus": {"bar": "missed, with an error in a change of 21% (23% among films), against a bar of 11% and 64% for predicting no change", "least_change_taken_as_resolved": "26%"}, "refractive index": {"bar": "missed, with an error in a change of 4.1% among films, against a bar of 3.5% and 19% for predicting no change", "least_change_taken_as_resolved": "7%"}, "dielectric constant κ": {"bar": "missed, with an error in a change of 37% (45% among films), against a bar of 15% and 90% for predicting no change", "least_change_taken_as_resolved": "57%"}, "Tauc gap": {"bar": "missed, with an error in a change of 23%, against a bar of 9% and 39% for predicting no change", "least_change_taken_as_resolved": "26%"}, "mean bond length": {"bar": "missed, with an error in a change of 2.7% among films, against a bar of 2% and 22% for predicting no change", "least_change_taken_as_resolved": "4%"}, "mean coordination number": {"bar": "missed, with an error in a change of 13% (15% among films), against a bar of 10% and 69% for predicting no change", "least_change_taken_as_resolved": "17%"}}}, "atoms_in_the_cell": {"Hf": 12, "La": 12, "O": 66, "Si": 12}, "density_g_per_cm3": 6.096, "youngs_modulus_gpa": 94.694, "mean_coordination": 5.75, "mean_bond_length_angstrom": 2.157, "formation_energy_ev_per_atom": -3.517, "static_dielectric_constant": 14.823, "refractive_index": 1.892, "tauc_gap_ev": 5.981, "bulk_modulus_gpa": 81.379, "shear_modulus_gpa": 36.252, "electronic_dielectric_constant": 3.5, "hse06_gap_between_levels_at_gamma_ev": 5.386, "failures": [], "structure_from_the_learned_potential": {"cubic_cell_side_angstrom": 11.242, "positions_angstrom": {"Hf": [[2.135, 8.761, 0.524], [0.606, 10.778, 3.514], [7.895, 9.955, 10.464], [9.427, 5.451, 5.746], [9.272, 2.935, 3.397], [9.707, 3.982, 9.331], [8.556, 8.633, 3.746], [10.138, 7.118, 0.608], [5.746, 4.567, 8.755], [7.917, 6.756, 9.321], [1.882, 7.409, 3.493], [7.469, 0.639, 1.966]], "La": [[6.253, 2.849, 5.4], [3.817, 5.779, 0.202], [1.613, 2.856, 4.147], [2.704, 9.921, 6.061], [3.413, 0.632, 1.442], [4.671, 8.461, 8.552], [10.65, 0.948, 0.137], [8.849, 0.314, 5.609], [1.003, 7.174, 8.824], [3.435, 5.668, 6.09], [2.522, 2.916, 9.089], [6.921, 5.848, 2.448]], "O": [[3.44, 2.764, 2.402], [4.103, 9.519, 1.012], [0.583, 4.53, 8.826], [9.278, 6.977, 4.622], [4.807, 9.688, 4.466], [8.617, 8.051, 10.721], [9.038, 2.025, 1.663], [2.933, 7.72, 10.157], [7.621, 8.648, 8.406], [2.218, 3.84, 11.207], [7.847, 1.636, 3.872], [0.132, 5.918, 6.657], [10.586, 11.088, 7.014], [0.202, 8.398, 11.145], [10.597, 1.713, 4.251], [9.962, 10.083, 3.707], [9.834, 10.515, 9.601], [0.611, 4.157, 2.087], [7.8, 1.869, 7.153], [0.969, 9.745, 8.605], [4.007, 3.75, 4.638], [11.238, 6.78, 2.579], [2.109, 10.643, 10.858], [1.15, 1.055, 9.213], [2.594, 7.158, 1.64], [4.493, 5.273, 2.361], [7.312, 10.374, 3.741], [8.363, 9.158, 5.871], [6.747, 9.953, 1.167], [1.587, 9.537, 2.292], [8.863, 2.179, 9.585], [5.575, 4.586, 6.823], [2.637, 7.672, 7.348], [0.978, 0.902, 2.038], [8.708, 7.647, 2.031], [5.484, 4.013, 10.912], [1.633, 3.611, 6.607], [1.873, 5.651, 4.331], [10.855, 3.354, 10.968], [5.276, 7.879, 6.364], [6.397, 1.563, 0.545], [3.732, 4.866, 8.798], [10.722, 4.484, 4.305], [3.291, 10.713, 8.356], [10.073, 3.838, 7.227], [10.172, 8.589, 7.805], [5.725, 7.353, 1.034], [3.798, 7.419, 4.351], [5.901, 0.505, 5.578], [5.922, 9.125, 10.334], [0.556, 5.852, 0.092], [9.554, 5.845, 10.228], [8.834, 10.957, 0.708], [7.829, 4.686, 8.883], [6.542, 7.657, 3.976], [1.244, 8.97, 4.712], [9.372, 4.934, 2.186], [6.176, 2.43, 9.164], [8.189, 4.212, 4.801], [5.405, 0.541, 2.896], [8.568, 6.686, 7.269], [7.257, 0.096, 9.154], [4.057, 1.751, 10.619], [1.975, 0.445, 4.7], [5.947, 6.471, 9.407], [6.099, 3.556, 3.084]], "Si": [[7.595, 1.586, 8.711], [0.381, 4.42, 7.203], [5.833, 10.945, 4.207], [10.633, 10.132, 8.269], [1.974, 10.906, 9.269], [8.656, 8.339, 7.187], [5.574, 8.931, 0.69], [5.529, 2.395, 10.749], [10.834, 5.246, 2.857], [0.755, 4.301, 0.427], [5.205, 8.109, 4.774], [4.492, 3.816, 3.05]]}}, "structure_relaxed_by_dft": {"cubic_cell_side_angstrom": 11.232, "positions_angstrom": {"Hf": [[2.126, 8.684, 0.527], [0.693, 10.679, 3.545], [7.888, 9.937, 10.514], [9.382, 5.482, 5.752], [9.228, 2.998, 3.403], [9.67, 3.968, 9.332], [8.538, 8.666, 3.785], [10.101, 7.106, 0.639], [5.75, 4.545, 8.686], [7.881, 6.741, 9.332], [1.956, 7.422, 3.511], [7.457, 0.69, 1.967]], "La": [[6.21, 2.793, 5.383], [3.886, 5.754, 0.204], [1.597, 2.856, 4.087], [3.069, 10.222, 5.962], [3.43, 0.627, 1.381], [4.651, 8.468, 8.562], [10.643, 0.937, 0.173], [9.033, 0.341, 5.564], [1.007, 7.146, 8.806], [3.358, 5.556, 6.115], [2.455, 2.899, 9.094], [6.942, 5.836, 2.535]], "O": [[3.429, 2.755, 2.348], [4.089, 9.483, 1.047], [0.53, 4.505, 8.81], [9.302, 7.021, 4.641], [4.734, 9.605, 4.003], [8.593, 8.029, 10.741], [8.99, 2.091, 1.669], [2.941, 7.661, 10.177], [7.606, 8.643, 8.44], [2.215, 3.872, 11.193], [7.842, 1.654, 3.927], [0.105, 5.905, 6.662], [10.595, 11.129, 7.13], [0.194, 8.367, 11.14], [10.575, 1.78, 4.24], [10.011, 10.076, 3.76], [9.817, 10.483, 9.671], [0.595, 4.162, 2.09], [7.698, 1.708, 7.067], [0.971, 9.696, 8.681], [4.005, 3.688, 4.608], [0.044, 6.822, 2.602], [2.166, 10.576, 10.869], [1.117, 1.02, 9.295], [2.658, 7.115, 1.669], [4.537, 5.236, 2.357], [7.269, 10.424, 3.832], [8.398, 9.205, 5.902], [6.746, 9.939, 1.226], [1.503, 9.388, 2.297], [8.835, 2.159, 9.491], [5.613, 4.629, 6.74], [2.744, 7.468, 7.427], [1.009, 0.814, 2.03], [8.701, 7.681, 2.08], [5.524, 4.0, 10.852], [1.586, 3.579, 6.586], [1.828, 5.629, 4.297], [10.847, 3.331, 10.959], [5.206, 8.494, 6.287], [6.441, 1.55, 0.462], [3.731, 4.746, 8.702], [10.678, 4.5, 4.323], [3.275, 10.752, 8.344], [10.006, 3.818, 7.196], [10.158, 8.586, 7.844], [5.75, 7.327, 1.091], [3.883, 7.256, 4.407], [5.312, 0.443, 5.446], [5.922, 9.09, 10.376], [0.517, 5.852, 0.086], [9.455, 5.786, 10.304], [8.834, 10.952, 0.779], [7.815, 4.687, 8.823], [6.583, 7.632, 4.076], [1.514, 9.071, 4.758], [9.394, 5.003, 2.192], [6.164, 2.409, 9.082], [8.117, 4.286, 4.759], [5.44, 0.61, 2.779], [8.536, 6.703, 7.266], [7.221, 0.06, 9.185], [4.058, 1.753, 10.568], [2.026, 0.543, 4.645], [5.897, 6.449, 9.368], [6.111, 3.481, 3.062]], "Si": [[7.562, 1.52, 8.659], [0.326, 4.388, 7.182], [5.716, 10.928, 4.082], [10.634, 10.11, 8.34], [1.97, 10.873, 9.293], [8.64, 8.36, 7.214], [5.572, 8.908, 0.745], [5.544, 2.382, 10.68], [10.865, 5.292, 2.896], [0.74, 4.307, 0.427], [5.186, 8.167, 4.707], [4.503, 3.767, 3.022]]}}, "run_times": ["melt and quench on the learned potential PET-MAD-S 1.6 (with VASP's single points, to correct its pressure), 6 runs (97 to 102 atoms): 5,008 to 11,388 s each on 4 vCPUs (AMD EPYC, Intel Xeon).", "r²SCAN+rVV10 relaxation in VASP, 6 runs (97 to 102 atoms): 470 to 3,718 s each on 16 vCPUs (AMD EPYC, Intel Xeon).", "r²SCAN response to a field in VASP, 4 runs (97 to 102 atoms): 2,946 to 3,666 s each on 16 vCPUs (AMD EPYC).", "r²SCAN+rVV10 force constants in VASP, 4 runs (97 to 102 atoms): 942 to 1,214 s each on 16 vCPUs (AMD EPYC, Intel Xeon).", "r²SCAN+rVV10 elastic constants in VASP, 6 runs (97 to 102 atoms): 1,270 to 5,082 s each on 16 vCPUs (AMD EPYC, Intel Xeon).", "HSE06 levels in VASP, 4 runs (97 to 102 atoms): 301 to 557 s each on 16 vCPUs (AMD EPYC).", "r²SCAN optical spectrum in VASP, 4 runs (97 to 102 atoms): 803 to 1,188 s each on 16 vCPUs (AMD EPYC, Intel Xeon)."]}